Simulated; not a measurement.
{"formula": "ZnS", "space_group": "P3m1", "property": "electronic permittivity and Born charges", "method": {"name": "HSE06 perturbation theory, with the ions held, on the structure from r²SCAN", "program": "dft", "known_error": "In our tests of HSE06 on 19 crystals without moments, the electronic permittivity was typically 2% from the measured one, and at worst 35% too low."}, "notes": ["The indices and the reflectance, at normal incidence, hold well below the gap and above the vibrations, and the polarisability is by Clausius and Mossotti's relation. A single permittivity is a mean over directions, and the single index and the reflectance follow from the mean electronic permittivity. The principal indices are listed lowest first, and the birefringence is their spread.", "Tensors have x along a and y in the plane of a and b, and a Born tensor is that of the atom at its site's listed position, with a row for each direction of the field. An element's sites are numbered in the structure's order.", "The structure's stability wasn't tested in HSE06.", "The remaining notes are on the crystal's structure and ground state.", "The gap in r²SCAN is typically 20 to 30% too narrow, by our tests."], "values": {"electronic_permittivity": 5.12, "refractive_index": 2.26, "principal_refractive_indices": [2.26, 2.26, 2.271], "birefringence": 0.011, "reflectance_below_the_gap": 0.15, "electronic_polarisability_Å3_per_formula_unit": 5.41, "electronic_permittivity_tensor": [[5.11, 0, 0], [0, 5.11, 0], [0, 0, 5.16]], "born_charges_e": [{"site": "Zn1", "mean": 2.01}, {"site": "Zn2", "mean": 1.99, "tensor": [[1.96, 0, 0], [0, 1.96, 0], [0, 0, 2.04]]}, {"site": "Zn3", "mean": 1.99, "tensor": [[1.96, 0, 0], [0, 1.96, 0], [0, 0, 2.04]]}, {"site": "Zn4", "mean": 2.0, "tensor": [[1.97, 0, 0], [0, 1.97, 0], [0, 0, 2.04]]}, {"site": "Zn5", "mean": 2.01}, {"site": "Zn6", "mean": 2.0, "tensor": [[1.98, 0, 0], [0, 1.98, 0], [0, 0, 2.04]]}, {"site": "Zn7", "mean": 2.0, "tensor": [[2.0, 0, 0], [0, 2.0, 0], [0, 0, 2.01]]}, {"site": "Zn8", "mean": 1.99, "tensor": [[1.96, 0, 0], [0, 1.96, 0], [0, 0, 2.04]]}, {"site": "Zn9", "mean": 1.99, "tensor": [[1.96, 0, 0], [0, 1.96, 0], [0, 0, 2.04]]}, {"site": "Zn10", "mean": 2.01}, {"site": "Zn11", "mean": 2.01}, {"site": "Zn12", "mean": 2.01}, {"site": "Zn13", "mean": 2.0, "tensor": [[2.0, 0, 0], [0, 2.0, 0], [0, 0, 2.01]]}, {"site": "Zn14", "mean": 2.01}, {"site": "S1", "mean": -2.0, "tensor": [[-1.99, 0, 0], [0, -1.99, 0], [0, 0, -2.02]]}, {"site": "S2", "mean": -1.99, "tensor": [[-1.96, 0, 0], [0, -1.96, 0], [0, 0, -2.04]]}, {"site": "S3", "mean": -1.99, "tensor": [[-1.96, 0, 0], [0, -1.96, 0], [0, 0, -2.05]]}, {"site": "S4", "mean": -2.0}, {"site": "S5", "mean": -2.0, "tensor": [[-1.99, 0, 0], [0, -1.99, 0], [0, 0, -2.03]]}, {"site": "S6", "mean": -2.0}, {"site": "S7", "mean": -2.0, "tensor": [[-1.97, 0, 0], [0, -1.97, 0], [0, 0, -2.05]]}, {"site": "S8", "mean": -1.99, "tensor": [[-1.96, 0, 0], [0, -1.96, 0], [0, 0, -2.04]]}, {"site": "S9", "mean": -2.0, "tensor": [[-1.98, 0, 0], [0, -1.98, 0], [0, 0, -2.03]]}, {"site": "S10", "mean": -2.01}, {"site": "S11", "mean": -2.01}, {"site": "S12", "mean": -2.01}, {"site": "S13", "mean": -2.0, "tensor": [[-1.99, 0, 0], [0, -1.99, 0], [0, 0, -2.03]]}, {"site": "S14", "mean": -2.01}]}, "measured": ["Measured on ZnS (phase not stated): electronic permittivity 5.13 (square of refractive index).", "Measured on ZnS (zincblende, F-43m): electronic permittivity 5.", "Measured on ZnS (zincblende, F-43m): electronic permittivity 5.14.", "Measured on ZnS (phase not stated): refractive index 2.356 (298 K).", "Measured on ZnS (phase not stated): refractive index 2.37 (bulk value).", "Measured on ZnS (sphalerite, F-43m): refractive index 2.37 (at 589 nm, mineral).", "Measured on ZnS (wurtzite, P63mc): size of the birefringence 0.02.", "Measured on ZnS (wurtzite, P63mc): size of the birefringence 0.004 (single crystal, at 1400 nm)."], "structure": {"cell": {"a": 3.809, "c": 43.623}, "sites": [["Zn", "1a", 0, 0, 0], ["Zn", "1a", 0, 0, 0.143], ["Zn", "1a", 0, 0, 0.2861], ["Zn", "1a", 0, 0, 0.4291], ["Zn", "1a", 0, 0, 0.6431], ["Zn", "1a", 0, 0, 0.786], ["Zn", "1b", "1/3", "2/3", 0.0714], ["Zn", "1b", "1/3", "2/3", 0.2145], ["Zn", "1b", "1/3", "2/3", 0.3576], ["Zn", "1b", "1/3", "2/3", 0.5718], ["Zn", "1b", "1/3", "2/3", 0.8573], ["Zn", "1c", "2/3", "1/3", 0.5004], ["Zn", "1c", "2/3", "1/3", 0.7145], ["Zn", "1c", "2/3", "1/3", 0.9287], ["S", "1a", 0, 0, 0.0535], ["S", "1a", 0, 0, 0.1966], ["S", "1a", 0, 0, 0.3396], ["S", "1a", 0, 0, 0.4826], ["S", "1a", 0, 0, 0.6966], ["S", "1a", 0, 0, 0.8395], ["S", "1b", "1/3", "2/3", 0.125], ["S", "1b", "1/3", "2/3", 0.2681], ["S", "1b", "1/3", "2/3", 0.4112], ["S", "1b", "1/3", "2/3", 0.6253], ["S", "1b", "1/3", "2/3", 0.9108], ["S", "1c", "2/3", "1/3", 0.5539], ["S", "1c", "2/3", "1/3", 0.7681], ["S", "1c", "2/3", "1/3", 0.9822]], "relaxed_in": "r²SCAN", "starting_structure": "a calculated one from the Materials Project"}, "ground_state": {"method": "r²SCAN", "program": "dft", "energy_above_hull_meV_per_atom": 0, "magnetic_order": "none"}, "run_times": {"this_property": ["HSE06 single point (28 atoms, 25 k-points): 40 s on 16 vCPUs (AMD EPYC).", "HSE06 DFPT permittivity and Born charges with their ground state (28 atoms, 25 k-points, further k-points of its own for the field's response): 14 min on 32 vCPUs (Intel Xeon).", "Together these used 7.4 vCPU-hours."]}}